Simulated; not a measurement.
{"formula": "CsRb2OsBr8", "space_group": "P-1", "property": "magnetic ground state among collinear orders", "method": {"name": "r²SCAN+rVV10", "program": "dft", "known_error": "On oxides and halides that come out as metals without a U in our tests, it told rightly whether a magnet has a net moment or is an antiferromagnet in 25 of 44, and gave moments to 32 of 38 that have no magnetic order. Its competing phases and elements may have used any of our builds. Put on one zero, their energies agreed within 0.13 meV per atom in nine of ten, but about one magnetic run in fifty ended in another state."}, "notes": ["The moments are spins alone, and a site's is that within a sphere whose radius is about 0.4 of its atom's shortest bond. That holds only a third to three quarters of a 4d or 5d ion's spin.", "A label such as Br1 counts that element's sites, in the structure's order.", "The values with spin–orbit coupling rest on a further run, with no atom moved and the spins started along c. All the others leave it out.", "Without a U, r²SCAN+rVV10 can turn an insulating oxide or halide with moments into a metal.", "The magnetic orders were compared without spin–orbit coupling, which is strong on Os, and can change which is lowest.", "r²SCAN+rVV10 can give a metal moments that are too large, or that the real one lacks, and can choose the wrong order."], "caution": "Some of these results are doubtful; see the notes after them.", "structure": {"cell": {"a": 6.701, "b": 6.87, "c": 9.614, "alpha": 84.89, "beta": 75.45, "gamma": 75.19}, "sites": [["Cs", "1a", 0, 0, 0], ["Rb", "2i", 0.4082, 0.381, 0.3034], ["Os", "1b", 0, 0, 0.5], ["Br", "2i", 0.11, 0.6581, 0.6085], ["Br", "2i", 0.2342, 0.1163, 0.6187], ["Br", "2i", 0.2524, 0.4743, 0.9929], ["Br", "2i", 0.2965, 0.908, 0.2818]], "relaxed_in": "r²SCAN+rVV10", "starting_structure": "a calculated one from the Alexandria database"}, "values": {"magnetic_order": "antiferromagnetic", "kind_of_order_is_decided_in_this_method": true, "net_moment_μB_per_formula_unit": 0.0, "site_moments_μB": {"Os": [1.36, -1.36], "Br1": [0.04, -0.04], "Br2": [0.06, -0.06], "Br4": [0.04, -0.04]}, "with_spin_orbit": {"sizes_of_spin_moments_μB": {"Os": 1.27}}, "without_it_on_the_same_k_points": {"sizes_of_spin_moments_μB": {"Os": 1.37}}, "list_of_orders": [{"order": "the ground state's order (spins opposed in all of the Os–Os pairs at 6.72 Å, all at 6.87 Å and all at 9.61 Å)", "energy_meV_per_magnetic_atom": -6.5}, {"order": "spins opposed in all of the Os–Os pairs at 6.72 Å, all at 6.87 Å and none at 9.61 Å", "energy_meV_per_magnetic_atom": -6.3}, {"order": "spins opposed in all of the Os–Os pairs at 6.72 Å, none at 6.87 Å and all at 9.61 Å", "energy_meV_per_magnetic_atom": -2.5}, {"order": "spins opposed in none of the Os–Os pairs at 6.72 Å, all at 6.87 Å and all at 9.61 Å", "energy_meV_per_magnetic_atom": -2.3}, {"order": "parallel spins", "energy_meV_per_magnetic_atom": 0}]}, "ground_state": {"method": "r²SCAN+rVV10", "program": "dft", "energy_above_hull_meV_per_atom": 82}, "notes_on_the_results": {"notes": ["By their coarse meshes of k-points, the list's energies can be several meV off.", "Started from a learned potential's guess instead, DFT relaxes the crystal into another form, with space group P2/m and 33.04 Å³ per atom, which is 29 meV per atom lower, and which the energy above the hull doesn't count. That form is antiferromagnetic, with moments of up to 1.24 μB within atomic spheres.", "Spins are opposed in all of the Os–Os pairs at 6.70 Å and in all at 6.87 Å. The spins form alternating (111) layers, 5.1 Å apart. With its spins parallel, the net moment is 2.25 μB per formula unit, which counts the spin outside the spheres too.", "This is the lowest state found from 14 collinear starts. The list's distances and energies, per Os, are from rougher runs with fewer k-points, on the structure relaxed from parallel spins. With the two compared states relaxed and with the full k-points, this state lies 7.9 meV per Os below parallel spins. The list leaves out further states, from −1.5 up."]}}